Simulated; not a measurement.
{"property": "binding energies and charge levels of a defect pair", "host": "quartz-type GeO₂", "formula": "GeO2", "space_group": "P3_121", "defect": "Al on a site of Ge next to P on a site of Ge", "symbol": "Al_Ge–P_Ge", "method": "The defects' values and the gaps are calculated by DFT, and not measured. The main ones are the hybrid HSE06's, with PBE0's and r²SCAN's beside them where those were obtained. The program is the DFT code, a plane-wave PAW code, at 420 eV, with one mean-value k-point in each supercell. In every functional the cell is held at r²SCAN's lattice, and the host's sites and the distances between them are r²SCAN's. At each charge r²SCAN relaxed many starts in the small cell (sites, bonds made or broken, spins and random moves), and the best of those in the main cell. HSE06 then relaxed the best few at the charges that might be stable, with further starts where a carrier might settle on one atom. PBE0, whose gap is wider, relaxed HSE06's lowest states again. Charged cells have Kumagai and Oba's correction (Phys. Rev. B 89, 195205), by our own code, with the static permittivity. Band edges are the perfect crystal's in the same functional, a hybrid's from a coarse mesh plus r²SCAN's change to a fine one, and they aren't shifted to the measured gap. A hybrid's band edges have the atoms where its own relaxed perfect supercell has them. As a check of the size, r²SCAN's lowest structures were relaxed again in the large cell. There is no spin–orbit coupling, dispersion term or vibrational energy. Each run's spin is collinear and fixed. Open shells with no net spin were tried only on dangling bonds in a covalent crystal, or where some moments had turned over by themselves. Holes on separate anions were mostly tried only with parallel spins, so their net spin is undecided.", "known_error": "Against 60 measured levels of pairs, most of them in Si and none a deep one in an oxide, this method's HSE06 missed by 0.09 eV on average and by at most 0.42, so close levels or spins may be in the wrong order, and 14 of the 60 came out metastable or at or beyond a band's edge. Against 18 measured binding energies HSE06 missed by 0.21 eV on average and by at most 0.74, nearly always binding too strongly. Other functionals' values weren't checked against measurements. Levels in wide-gap oxides and nitrides are probably less sure, since they move with the share of exact exchange. The large cell moved about 95% of r²SCAN's levels and bindings by 0.09 eV or less, though it tends to move a layered host's further. Searching 61 defects again, with three times the random moves, found a lower state in HSE06 for 5 of them, by 0.2 to 0.5 eV, and at 7 of 183 stable charges.", "definitions": "The two parts are nearest neighbours of their kinds of site, and an interstitial lies beside its partner or on an atom beside it. A binding energy is the separate parts' energy less the pair's, so it's positive where they attract. At a fixed charge the parts share it in the cheapest way that their counted states allow, which may leave a hole (h⁺) or an electron (e⁻) to the crystal. At a given Fermi level each has its own stable charge, and electrons come and go at that level. A neutral defect is the lowest of its neutral state and its charged ones with their carriers given to the crystal, at the band's edge or self-trapped. Each charge has the lowest sites, shape and spin that were found for it, so a level may join states on unlike sites. Levels are thermodynamic. Stable charges, structures and unlabelled values are HSE06's. A level at or just beyond an edge is of a localised state, and may lie inside the real gap, above all where HSE06's is too narrow. Another functional's values are for the same charges, from its own valence band, and may lie outside its own gap. They're left out where no such state was obtained in it, or its lowest isn't counted. A state isn't counted if a carrier has over 30% of its weight spread on the far half of the atoms, so shallow, hydrogen-like levels are missing, and such a donor or acceptor shows as charged across the gap. Nor is one in which the host breaks down at an extreme charge, by joining its anions with more holes than the parts bring or by further atoms leaving their sites, though most that have a milder charge's shape do count, as do most pairs with v_O at +2. Such states weren't searched in full. A state's energy is its cell's less the perfect cell's, with its electrons exchanged at the valence band's top and no reservoir for its atoms. Its nearest atoms are in Å from its middle. An atom's moment is the spin in its share of the cell, which can be a neighbour's dangling bond's. A small v is a vacancy.", "notes_with_values_in_HSE06_unless_they_name_another_method": ["Some of these results are doubtful; see the notes after them."], "band_gap_eV": {"HSE06": 5.55, "PBE0": 6.29, "r2SCAN": 4.22}, "binding_energies": {"at_fixed_charge": [{"reaction": "Al_Ge(0) + P_Ge(+1) → Al_Ge–P_Ge(+1)", "binding_eV": {"HSE06": 0.43, "PBE0": 0.43, "r2SCAN": 0.42, "r2SCAN_in_the_large_cell": 0.43}}, {"reaction": "Al_Ge(-1) + P_Ge(+1) → Al_Ge–P_Ge(0)", "binding_eV": {"HSE06": 1.05, "PBE0": 1.05, "r2SCAN": 1.03, "r2SCAN_in_the_large_cell": 1.02}}], "by_fermi_level_in_HSE06": [{"fermi_level": "the host's own trapped hole's", "reaction": "Al_Ge(+1) + P_Ge(+1) + e⁻ → Al_Ge–P_Ge(+1)", "binding_eV": {"HSE06": -0.06}}, {"fermi_level": "mid-gap", "reaction": "Al_Ge(-1) + P_Ge(+1) → Al_Ge–P_Ge(0)", "binding_eV": {"HSE06": 1.05}}, {"fermi_level": "the conduction band's bottom", "reaction": "Al_Ge(-1) + P_Ge(-1) → Al_Ge–P_Ge(0) + 2 e⁻", "binding_eV": {"HSE06": 0.67}}], "between_neutral_defects_in_HSE06": {"binding_eV": {"HSE06": 5.13}, "with_their_carriers_in_the_crystal": ["P_Ge(+1)"]}}, "stable_charges_in_HSE06": [1, 0], "charge_transition_levels": [{"transition": "(+1/0)", "above_valence_band_eV": {"HSE06": 0.85, "PBE0": 1.24, "r2SCAN": 0.23, "r2SCAN_in_the_large_cell": 0.25}, "below_conduction_band_in_HSE06_eV": 4.7}], "levels_at_or_just_beyond_an_edge_in_HSE06": [{"transition": "(0/-2)", "above_valence_band_eV": {"HSE06": 5.79, "r2SCAN": 4.78}, "below_conduction_band_in_HSE06_eV": -0.24}], "parts_alone": {"Al_Ge": {"stable_charges_in_HSE06": [1, 0, -1], "charge_transition_levels": [{"transition": "(+1/0)", "above_valence_band_eV": {"HSE06": 0.53, "PBE0": 0.93, "r2SCAN": -0.09, "r2SCAN_in_the_large_cell": -0.08}, "below_conduction_band_in_HSE06_eV": 5.02}, {"transition": "(0/-1)", "above_valence_band_eV": {"HSE06": 1.47, "PBE0": 1.86, "r2SCAN": 0.84, "r2SCAN_in_the_large_cell": 0.84}, "below_conduction_band_in_HSE06_eV": 4.08}]}, "P_Ge": {"stable_charges_in_HSE06": [1, -1], "charge_transition_levels": [{"transition": "(+1/-1)", "above_valence_band_eV": {"HSE06": 5.36, "PBE0": 5.75, "r2SCAN": 4.36, "r2SCAN_in_the_large_cell": 4.37}, "below_conduction_band_in_HSE06_eV": 0.19}], "levels_of_metastable_charges_between": [{"transition": "(0/-1)", "above_valence_band_eV": {"HSE06": 4.24, "r2SCAN": 3.3}, "below_conduction_band_in_HSE06_eV": 1.31}]}}, "states": [{"method": "HSE06", "charge": 1, "stable_for_fermi_levels_eV": [0.0, 0.85], "net_spin_μB": 1, "structure": "One P lies on a 4-fold site of Ge, with 4 O at 1.51 to 1.54 Å. One Al lies on a 4-fold site of Ge, with 4 O at 1.70 to 1.85 Å. Those two atoms are 3.08 Å apart. Its largest moments, in μB, are 0.81 on O and 0.10 on O.", "energy_eV": {"HSE06": 7291.468}, "of_which_Kumagai_Oba_correction_eV": 0.162, "nearest_atoms": ["P 1.23 0.24 0.88", "Al -1.23 -0.24 -0.88", "O 0.40 -0.31 -0.25", "O 0.71 1.60 1.38", "O 2.67 0.47 0.37", "O 1.21 -0.70 2.10", "O -1.74 -1.65 -1.69", "O -2.16 0.59 0.29", "O -1.33 0.99 -2.26"], "next_state_found": {"method": "HSE06", "higher_by_eV": {"HSE06": 0.05}, "net_spin_μB": 1, "structure": "One P lies on a 4-fold site of Ge, with 4 O at 1.51 to 1.54 Å. One Al lies on a 4-fold site of Ge, with 4 O at 1.70 to 1.84 Å. Those two atoms are 3.03 Å apart. Its largest moments, in μB, are 0.82 on O and 0.13 on O."}}, {"method": "HSE06", "charge": 0, "stable_for_fermi_levels_eV": [0.85, 5.55], "net_spin_μB": 0, "structure": "One P lies on a 4-fold site of Ge, with 4 O at 1.50 to 1.55 Å. One Al lies on a 4-fold site of Ge, with 4 O at 1.72 to 1.82 Å. Those two atoms are 3.12 Å apart.", "energy_eV": {"HSE06": 7292.318}, "of_which_Kumagai_Oba_correction_eV": 0, "nearest_atoms": ["P -1.22 -0.20 -0.94", "Al 1.22 0.20 0.94", "O 0.17 -0.38 -0.42", "O -1.79 -1.54 -1.45", "O -2.11 0.35 0.20", "O -1.30 0.77 -2.15", "O 2.82 0.37 0.33", "O 0.60 1.72 1.46", "O 1.09 -0.94 2.25"]}, {"method": "HSE06", "charge": -1, "stable_for_fermi_levels_eV": null, "net_spin_μB": 1, "structure": "One Al lies on a 4-fold site of Ge, with 4 O at 1.72 to 1.77 Å. One P lies on a 4-fold site of Ge, with 4 O at 1.50 to 1.58 Å. Those two atoms are 3.10 Å apart. Its largest moments, in μB, are 0.42 on Ge and 0.15 on O.", "energy_eV": {"HSE06": 7298.699}, "of_which_Kumagai_Oba_correction_eV": 0.333}, {"method": "HSE06", "charge": -2, "stable_for_fermi_levels_eV": null, "net_spin_μB": 0, "structure": "One O lies between the sites, with 1 P at 1.56 Å and 1 Ge at 1.78 Å. One O lies between the sites, with 1 P at 1.50 Å, 1 Ge at 2.02 Å and 6 O at 2.37 to 2.63 Å. One P lies 0.91 Å from a 4-fold site of Ge, with 4 O at 1.50 to 1.57 Å. One Al lies on a 4-fold site of Ge, with 4 O at 1.73 to 1.79 Å. A 2-fold site of O is empty, 1.73 Å from the O, 3.87 Å from the O and 2.60 Å from the P. A 2-fold site of O is empty, 1.10 Å from the O, 1.38 Å from the O and 1.31 Å from the P. The two empty sites are 2.79 Å apart.", "energy_eV": {"HSE06": 7303.898}, "of_which_Kumagai_Oba_correction_eV": 1.066}], "search": {"charges_tried": [-2, -1, 0, 1, 2], "r2SCAN_relaxations_in_the_small_cell": 259, "r2SCAN_relaxations_in_the_main_cell": 23, "HSE06_relaxations": 18}, "host_crystal": {"lattice": "relaxed in r²SCAN", "primitive_cell_Å": ["4.9865 0.0000 0.0000", "-2.4932 4.3184 0.0000", "0.0000 0.0000 5.6772"], "atoms_Å": ["Ge 2.2495 0.0000 1.8924", "Ge -1.1247 1.9481 3.7848", "Ge 1.3685 2.3703 0.0000", "O -1.2737 3.0090 2.4028", "O 0.5242 1.7109 4.2952", "O 0.7495 3.9169 0.5104", "O 3.2427 0.4015 3.2744", "O 1.2196 1.3094 1.3820", "O 3.0174 2.6075 5.1668"], "static_permittivity_in_r2SCAN_xx_yy_zz": [5.9, 5.9, 6.0], "supercells": {"small": {"atoms": 72, "nearest_image_Å": 10.3}, "main": {"atoms": 126, "nearest_image_Å": 12.4, "matrix": [[0, 1, -2], [2, -1, 0], [-3, -2, 0]], "k_point": [0.23, 0.353, -0.208]}, "large": {"atoms": 270, "nearest_image_Å": 16}}}, "notes_on_the_results": {"notes_with_values_in_HSE06_unless_they_name_another_method": ["Al_Ge–P_Ge(-2) has more of the host's atoms off their sites than at 0, so its further carriers may be held by the rearranged host as much as by the defect.", "Al_Ge–P_Ge(-2) fits a point charge poorly, so its correction may be off by 0.2 eV, by a rough estimate.", "P_Ge(-1) has more of the host's atoms off their sites than at +1, so its further carriers may be held by the rearranged host as much as by the defect.", "In HSE06 the host traps a hole by itself, 0.04 eV from the band's edge, so a further one that a defect holds no more than 0.05 eV deeper isn't counted."]}, "run_times": ["search of many r²SCAN relaxations, four at a time, in the small cell, 8 runs (72 atoms): 772 to 1,648 s each on 16 vCPUs (AMD EPYC).", "r²SCAN relaxation, in the main cell, 24 runs: 32 to 239 s each on 8 vCPUs (AMD EPYC, Intel Xeon).", "HSE06 band edges, in the primitive cell (9 atoms): 16 s on 32 vCPUs (AMD EPYC).", "r²SCAN band edges, in the primitive cell, 2 runs (9 atoms): 5 to 15 s each on 32 vCPUs (AMD EPYC).", "HSE06 relaxation, in the main cell, 19 runs: 5 to 20 s each on one H100.", "r²SCAN relaxation, in the large cell, 4 runs: 4 to 10 s each on one H100.", "PBE0 relaxation, in the main cell, 4 runs: 6 to 13 s each on one H100.", "PBE0 band edges, in the primitive cell (9 atoms): 15 s on 32 vCPUs (AMD EPYC).", "HSE06 band edges, in the primitive cell (9 atoms): 63 s on 16 vCPUs (Intel Xeon).", "PBE0 band edges, in the primitive cell (9 atoms): 44 s on 16 vCPUs (Intel Xeon)."]}